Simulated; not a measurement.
{"formula": "LuBi(BO3)2", "space_group": "R-3", "property": "point defect", "of": {"defect": "Sn on Bi's site"}, "method": {"name": "DD-RSH-CAM supercell at one k-point, with the atoms held where r²SCAN left them after a search in PBEsol, and corrected for its size", "program": "VASP 6.6.1, with our DFT code for the band gap and the permittivities, and pydefect 0.10.1 for the correction", "known_error": "Seventeen donors' levels were 0.19 eV from measured ones on average, but the six deeper than 0.1 eV were 0.4 off and the worst 1.7."}, "notes": ["Charges from +1 to −1 were calculated, in a supercell of 60 atoms whose images lie 9.5 Å apart. There, at one mean-value k-point, away from Γ, VASP relaxed nine defect structures with PBEsol, and then, with r²SCAN, the best at each charge that the defect held. A relaxation stops, often at its first step in the second functional, once it is predicted to gain under 4 meV more in the first or 8 meV in the second, and that gain is counted. One that runs out of steps may have up to 50 meV left. The size correction (after Kumagai and Oba) uses a static permittivity of 17.0 to 19.6 by axis.", "Only the nearest neighbours are listed, so longer bonds may be left out.", "In our tests on nine oxides of Zn, Cd or main-group metals, DD-RSH-CAM's gap was always wider than the measured one, by 0.7 eV on average. So this gap may be too wide, and levels may lie nearer one edge or both than is given.", "The remaining notes are on the crystal's structure and ground state.", "With spin–orbit coupling a gap in r²SCAN is usually too narrow, so it needn't be nearer the real one than the gap without."], "structure": {"cell": {"a": 5.025, "c": 16.617}, "sites": [["Lu", "3a", 0, 0, 0], ["Bi", "3b", 0, 0, 0.5], ["B", "6c", 0, 0, 0.2528], ["O", "18f", 0.0215, 0.2844, 0.7473]], "relaxed_in": "r²SCAN", "starting_structure": "a calculated one, made by putting other elements into a structure from the Materials Project or the Crystallography Open Database and relaxing it with the learned potential PET-OMat"}, "values": {"host_band_gap_eV": 6.5, "stable_charges": [1, -1], "transition_levels": [{"charges": "+1/-1", "above_valence_band_eV": 3.62, "below_conduction_band_eV": 2.88}]}, "ground_state": {"method": "r²SCAN", "program": "our DFT code", "energy_above_hull_meV_per_atom": 11, "magnetic_order": "none"}, "notes_on_the_results": {"notes": ["VASP then ran DD-RSH-CAM on three of the defect's structures and on the perfect cell, with the atoms held. Those are the states that were stable in r²SCAN or might become so, and the hybrid hasn't tested any other charge. The valence-band top is the perfect cell's highest level, moved by r²SCAN's step from its k-point to the true top, and the gap of 6.5 eV is DD-RSH-CAM's by our DFT code. These values leave out spin–orbit coupling, which narrows the ground state's gap by 0.92 eV. DD-RSH-CAM's share of exact exchange falls from 100% at short range to 26% at long range, which is the inverse of the crystal's electronic permittivity, and is half way between at 0.3 Å.", "As the Fermi level rises through the gap, the defect's charge goes from +1 to −1. (+1/−1) lies 3.62 eV above the valence-band top and 2.88 eV below the conduction-band bottom. It takes more than one electron at once (negative U), and there the charge 0 lies 0.49 eV higher.", "Counting from the valence-band top, the study from r²SCAN's energies, in HSE06's gap of 5.2 eV, has (+1/−1) at 2.82 eV. That puts (+1/−1) 2.43 eV below HSE06's conduction-band bottom.", "At a charge of −1, it has 6 O at 2.49 Å, where Bi had 6 O at 2.39 Å. At a charge of +1, it has 6 O at 2.10 to 2.14 Å, where Bi had 6 O at 2.39 Å.", "The remaining notes are on the crystal's structure and ground state.", "Without spin–orbit coupling, a wide gap in r²SCAN of an oxide of Bi is typically within about 10% of the measured edge of absorption."]}, "run_times": {"this_property": ["Our DFT code, r²SCAN DFPT permittivity and Born charges with their ground state (10 atoms, 81 k-points, further k-points of its own for the field's response): 10 s on 16 vCPUs (AMD EPYC).", "Our DFT code, RPA@r²SCAN dielectric matrix at one q-point with its ground state (10 atoms, 4 k-points, 1,087 empty bands, 150 eV screening cutoff): 6 s on 16 vCPUs (AMD EPYC).", "Our DFT code, DD-RSH-CAM single point (10 atoms, 50 k-points): 18 s on 16 vCPUs (Intel Xeon).", "Our DFT code, DD-RSH-CAM's screened stand-in single point with band energies (10 atoms, 50 k-points, bands at 2 k-points): 27 s on 16 vCPUs (Intel Xeon).", "Our DFT code, r²SCAN single point (10 atoms, 81 k-points): 4 s on 4 vCPUs (Intel Xeon).", "Our DFT code, HSE06 single point with band energies (10 atoms, 50 k-points, bands at 2 k-points): 34 s on 16 vCPUs (Intel Xeon).", "Our DFT code, r²SCAN single point with band energies (10 atoms, 196 k-points, bands at 4 k-points): 22 s on 4 vCPUs (Intel Xeon).", "Our DFT code, r²SCAN DFPT Γ-point phonons, permittivity and Born charges with their ground state (10 atoms, 81 k-points, further k-points of its own for the field's response): 17 s on 16 vCPUs (Intel Xeon).", "pydefect, finite-size charge corrections, 10 runs: 2 to 3 s each on 4 vCPUs, summing to 25 s.", "Its runs, timed or not, include those on the perfect crystal, and the semilocal search for the defect's structures."]}}